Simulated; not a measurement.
{"formula": "YHf4Zn5", "space_group": "P4/mmm", "property": "orbital make-up of the electronic states", "method": {"name": "r²SCAN, with Löwdin's projections of the states", "program": "our DFT code", "known_error": "In our tests on 61 crystals, our DFT code and VASP agreed within 0.05 eV on a centre and 1 point on a share nine times in ten, but another choice of orbitals often changes a share by 10 to 60% of itself, and typically moves a centre by 0.1 eV, or by 0.3 for an early metal's d and 0.7 for a metal's p."}, "notes": ["Our DFT code projects the states on free atoms' orbitals, made orthogonal by Löwdin's method, and our own script averages over energy, so counts and shares are approximate.", "A shell's centre is the mean energy of the middle 80% of its filled states, over all its element's atoms, and its marks are the means around their 10% and 90% points. Its count includes its share of the bonds, so a formally empty shell has one too.", "In our tests against measurement (in arXiv:1505.05245 and arXiv:2007.11150), r²SCAN put the d states of Zn and Cd 1.6 to 3.2 eV too high.", "Energies are from the Fermi level, and states are counted down to −17 eV. A shell may have gaps between its marks, so its centre is a mean and needn't be a level. Weight in a distant band can pull a mark far out, and the centre too.", "Densities of states are of both spins, and are converged to about 5%, except beside narrow peaks and in dips. Those at the Fermi level are averaged over about 0.1 eV, so beside a steep edge they take in its tail.", "The rest of the states lies in shells that aren't named, such as most elements' outer s, or in no orbital, as between the atoms. Most metals' empty p shells aren't projected on, so their neighbours' counts and shares take in part of that weight.", "The d shell of Y is wide enough to take in part of the neighbours' states, so its weight in the filled states and at the Fermi level can be too high.", "These states are calculated without spin–orbit coupling, which would split Hf 5d."], "structure": {"cell": {"a": 3.329, "c": 16.686}, "sites": [["Y", "1a", 0, 0, 0], ["Hf", "2g", 0, 0, 0.2097], ["Hf", "2g", 0, 0, 0.4034], ["Zn", "1d", 0.5, 0.5, 0.5], ["Zn", "2h", 0.5, 0.5, 0.1168], ["Zn", "2h", 0.5, 0.5, 0.307]], "relaxed_in": "r²SCAN", "starting_structure": "a calculated one from the Alexandria database"}, "values": {"filled_shells": {"Y 4d": {"electrons_per_atom": 2.6, "centre_eV": -1.8, "lower_mark_eV": -5.1, "upper_mark_eV": -0.3}, "Hf 5d": {"electrons_per_atom": 3.6, "centre_eV": -1.95, "lower_mark_eV": -5.5, "upper_mark_eV": -0.4}, "Zn 3d": {"electrons_per_atom": 9.9, "centre_eV": -7.37, "lower_mark_eV": -7.6, "upper_mark_eV": -7.1}}, "states_at_the_fermi_level_per_eV_per_atom": 0.37, "mean_states_per_eV_per_atom_in_ranges_from_the_fermi_level": {"−1.5 to 0 eV": 0.68, "−0.3 to 0 eV": 0.54, "0 to 0.3 eV": 0.38, "0 to 1.5 eV": 0.61}, "shares_at_the_fermi_level_percent": {"Hf 5d": 57, "Y 4d": 25, "Zn 3d": 1, "the rest": 17}, "states_at_the_fermi_level_per_eV_per_atom_of_its_element": {"Y 4d": 0.93, "Hf 5d": 0.53, "Zn 3d": 0.011}}, "ground_state": {"method": "r²SCAN", "program": "our DFT code", "energy_above_hull_meV_per_atom": 47, "magnetic_order": "none"}, "notes_on_the_results": {"notes": ["Within 1.5 eV of the Fermi level the density of states, per eV and atom and averaged over about 0.1 eV, is highest (0.97) at −0.70 eV. It stays above half of that from −2.43 to −0.08 eV, which reaches beyond those 1.5 eV. Within 1.5 eV of the Fermi level it is lowest (0.32) at +0.40 eV."]}, "run_times": {"this_property": ["Our DFT code, r²SCAN single point with density of states (10 atoms, 363 k-points, 1,600-point k-mesh for the density of states): 20 s on 16 vCPUs (AMD EPYC)."]}}